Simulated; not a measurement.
{"guest": "Si", "face": "W(110)", "about": "Si on the face and between the atoms under it. That bears on whether it gathers at the face of a growing film of W, or is buried in it.", "coverage": "1 Si atom in the cell, or 1.8 on each nm²", "method": "Plane-wave PAW DFT in VASP 6.6.1, with its usual datasets at 450 eV. rev-vdW-DF2 made the structures, from the proposals of the learned potential PET-MAD. RPBE, BEEF-vdW and r²SCAN+rVV10 are single points on those, with all lengths scaled to each one's own lattice. The face is an ideal one, in a small cell with no other defect, and energies are electronic unless they say otherwise. The slab is W48, 11.1 Å thick with its lowest 16 atoms held, in a cell of 0.57 nm² by 24.7 Å. Its k-mesh is 3×3 for structures and 5×5 for energies, which are extrapolated from a Gaussian smearing of 0.2 eV, and have a dipole correction. The slab's runs have no spin, and each state was tested for a magnet from one start in rev-vdW-DF2. Against rev-vdW-DF2's, lengths are +0.8% in RPBE, +0.5% in BEEF-vdW, -0.1% in r²SCAN+rVV10. A depth is measured from the surface that a ball of radius 4 Å traces as it rolls over the film's nuclei. An atom is on the face where that is negative, shallow down to 2.15 Å, and deep from there to 4.3 Å.", "search": "PET-MAD relaxed 45 starts of the atom, on the face and under it, and found 3 minima that leave the other atoms on their sites. DFT relaxed the lowest few of each zone, and also started in up to three shallow holes where PET-MAD has no minimum. A zone's state is the lowest that ended there. Any structure in which whole planes of the film had slid was set aside, even if lower, since these values are for the unfaulted film. PET-MAD then tried 96 bands between near minima, and 48 pushes of the atom. A top is the highest saddle that DFT converged on the lowest route that was found between two states, and was followed down on both sides. A route may begin at any site on the face whose depth is less than −0.8 Å, since moves along the face are taken to be easier. A lower state or route may exist, and a hop this near the face needn't have the bulk's barrier.", "known_errors": ["Our check against measurements, mostly quoted ones, had only lone atoms in pure metals, with no halogen and only two on a lattice site. It added the interstitials' zero-point energies. For the deepest H's energy against the enthalpy of solution in the bulk, in 14 cases (H), rev-vdW-DF2 was off by a mean 0.11 eV (24% of their mean size), and by 21% in the changes between them, which met our mark. The first figure is 42% in RPBE, 52% in BEEF-vdW and 23% in r²SCAN+rVV10. For the face's state against the deepest, beside the enthalpy of segregation, in 15 cases (C, S, Si and H), rev-vdW-DF2 was off by a mean 0.29 eV (23% of their mean size), and by 56% in the changes between them, which missed our mark. The first figure is 25% in RPBE, 25% in BEEF-vdW and 30% in r²SCAN+rVV10. Those on a lattice site were off by 0.70 eV (50%) and 0.75 eV (79%), against measurements that we had marked beforehand as weak.", "For the barriers against measured ones, most of which are of diffusion in the bulk and were set beside the inner hop's, in 15 cases (C, H, N and O), rev-vdW-DF2 was off by a mean 0.24 eV (18% of their mean size), and by 34% in the changes between them, which missed our mark. The first figure is 17% in RPBE, 19% in BEEF-vdW and 19% in r²SCAN+rVV10.", "In random samples, the differences between a case's states and tops moved by a mean 0.01 eV (1% of their mean size) and at most 0.10 eV, in 174 cases, with two more k-points each way in rev-vdW-DF2. Lone atoms' formation energies then moved by a mean 0.01 eV (1% of their mean size) and at most 0.14 eV, in 171 cases. The Bader charges' grid wasn't tested.", "Our DFT code, a second code with its own datasets, differed on the energies between states and tops by a mean 0.02 eV (1% of their mean size) and at most 0.14 eV, in 122 cases, and in r²SCAN+rVV10 by a mean 0.02 eV (1% of their mean size) and at most 0.15 eV, in 122 cases. It didn't repeat the formation energies.", "On lattice sites, a larger slab moved those differences in rev-vdW-DF2 by a mean 0.11 eV (13% of their mean size) and at most 0.53 eV, in 18 cases, and the formation energies by a mean 0.09 eV (5% of their mean size) and at most 0.59 eV, in 20 cases.", "Between the atoms, a larger slab moved those differences in rev-vdW-DF2 by a mean 0.08 eV (4% of their mean size) and at most 0.37 eV, in 9 cases, and the formation energies by a mean 0.05 eV (4% of their mean size) and at most 0.20 eV, in 9 cases.", "With three times the starts, on the same potential, 1 of 119 states and 1 of 15 tops were new or over 0.05 eV lower."], "states": {"on the face": {"formation_energy_eV": {"from": "solid Si", "rev-vdW-DF2": -1.07, "RPBE": -1.05, "BEEF-vdW": -1.06, "r²SCAN+rVV10": -1.15, "range": "0.10 eV, 9% of their mean size", "signs": "agree"}, "in_rev-vdW-DF2": {"depth_Å": -2.16, "height_over_the_clean_face's_outermost_atoms_Å": 1.81, "nearest_neighbours_Å": {"W": [2.46, 2.46, 2.81, 2.81]}, "bader_charge_e": -0.22, "largest_move_of_a_film_atom_Å": 0.08, "strain_energy_of_the_film_without_its_guests_on_the_structures_mesh_eV": 0.14, "wavenumbers_cm-1": "132 271 335", "it_and_its_neighbours_Å": "Si 0.00 0.00 1.81; W -1.36 0.96 0.00; W 1.36 -0.96 0.00; W 1.27 1.80 0.07; W -1.27 -1.80 0.07"}}, "shallow": "No minimum was found that leaves the other atoms on their sites. DFT's starts there ended 4 with one of the film's atoms moved by over 1.5 Å. The lowest structure at that depth, with one of the film's atoms moved by over 1.5 Å, lies +1.91 eV from the state on the face, in rev-vdW-DF2 on the structures' mesh.", "deep": {"formation_energy_eV": {"from": "solid Si", "rev-vdW-DF2": 7.57, "RPBE": 7.34, "BEEF-vdW": 7.47, "r²SCAN+rVV10": 7.84, "range": "0.50 eV, 7% of their mean size", "signs": "agree"}, "energy_over_that_on_the_face_eV": {"rev-vdW-DF2": 8.64, "RPBE": 8.38, "BEEF-vdW": 8.52, "r²SCAN+rVV10": 8.99, "range": "0.61 eV, 7% of their mean size", "signs": "agree"}, "in_rev-vdW-DF2": {"depth_Å": 4.15, "height_over_the_clean_face's_outermost_atoms_Å": -4.29, "nearest_neighbours_Å": {"W": [2.14, 2.14, 2.33, 2.33, 2.38, 2.4]}, "bader_charge_e": 0.12, "largest_move_of_a_film_atom_Å": 0.56, "strain_energy_of_the_film_without_its_guests_on_the_structures_mesh_eV": 5.24, "wavenumbers_cm-1": "390 455 709", "it_and_its_neighbours_Å": "Si 0.00 0.00 -4.29; W 1.75 -1.24 -4.35; W -1.75 1.24 -4.35; W 1.34 1.91 -4.34; W -1.35 -1.90 -4.34; W 0.00 0.00 -1.92; W 0.00 0.00 -6.69"}}}, "barriers": {"rates": "By transition-state theory for one atom, at kT/h over the highest in free energy of the top and the two states, with no tunnelling or count of equivalent paths. Only that atom vibrates, harmonically and as in rev-vdW-DF2, with modes under 50 cm⁻¹ raised to that. At a top it has the two modes across its own motion.", "°C": [200, 300, 400], "from the face to the deep state": {"route": "PET-MAD's route has 4 saddles, of which DFT tried the highest 1. DFT tried the tops of 3 routes.", "inward": {"barrier_eV": {"rev-vdW-DF2": 8.69, "RPBE": 8.43, "BEEF-vdW": 8.58, "r²SCAN+rVV10": 9.08, "range": "0.65 eV, 7% of their mean size"}, "rev-vdW-DF2_zero_point_change_to_the_top_eV": 0.02, "rev-vdW-DF2_prefactor_at_300_°C_per_s": "1.7e+12", "log10_rate_constant_per_s": {"rev-vdW-DF2": [-80.5, -64.3, -53.0], "RPBE": [-77.8, -62.1, -51.1], "BEEF-vdW": [-79.4, -63.4, -52.2], "r²SCAN+rVV10": [-84.7, -67.8, -55.9], "range": [6.9, 5.7, 4.8]}}, "outward": {"no_single_barrier_or_rate": "On PET-MAD the route passes a minimum 5.2 eV under this state, at a depth of 2.0 Å, from which it has to climb 2.5 eV. If it is that deep, it would hold the atom, and the top's height wouldn't give the time that this way takes.", "top_over_this_state_eV": {"rev-vdW-DF2": 0.05, "RPBE": 0.05, "BEEF-vdW": 0.05, "r²SCAN+rVV10": 0.09, "range": "0.04 eV, of values near zero"}}, "top_in_rev-vdW-DF2": {"depth_Å": 3.94, "height_over_the_clean_face's_outermost_atoms_Å": -4.06, "nearest_neighbours_Å": {"W": [2.14, 2.17, 2.32, 2.35, 2.35, 2.55]}, "bader_charge_e": 0.18, "largest_move_of_a_film_atom_Å": 0.59, "strain_energy_of_the_film_without_its_guests_on_the_structures_mesh_eV": 5.43, "wavenumbers_cm-1": "441 667", "it_and_its_neighbours_Å": "Si 0.00 0.00 -4.06; W -1.71 1.20 -4.51; W 1.75 -1.24 -4.37; W 0.20 -0.14 -1.76; W 1.45 1.82 -4.35; W -1.23 -1.98 -4.35; W 0.07 -0.05 -6.61"}, "minima_on_its_two_sides_in_rev-vdW-DF2": {"outer": {"is": "with one of the film's atoms moved by over 1.5 Å", "depth_Å": 2.0, "eV_against_the_top_on_the_structures_mesh": -5.69}, "inner": {"is": "deep", "depth_Å": 4.16, "eV_against_the_top_on_the_structures_mesh": -0.05}}}}, "run_times": ["rev-vdW-DF2 single points on a crystal at several volumes in VASP, 2 runs (1 to 2 atoms): 395 to 403 s each on 16 vCPUs (AMD EPYC).", "RPBE single points on a crystal at several volumes in VASP, 2 runs (1 to 2 atoms): 21 to 23 s each on 16 vCPUs (AMD EPYC).", "BEEF-vdW single points on a crystal at several volumes in VASP, 2 runs (1 to 2 atoms): 228 to 395 s each on 16 vCPUs (AMD EPYC, Intel Xeon).", "r²SCAN+rVV10 single points on a crystal at several volumes in VASP, 2 runs (1 to 2 atoms): 94 to 367 s each on 16 vCPUs (AMD EPYC).", "a search with the learned potential PET-MAD, 5 runs (48 to 49 atoms): 22 to 4,724 s each on 16 vCPUs (AMD EPYC).", "rev-vdW-DF2 relaxation of a slab in VASP, with the learned potential PET-MAD choosing the steps, 8 runs (48 to 49 atoms): 536 to 3,542 s each on 16 vCPUs (AMD EPYC, Intel Xeon).", "rev-vdW-DF2 single point on a slab in VASP, with Bader's charges by critic2, 4 runs (48 to 49 atoms): 610 to 1,135 s each on 16 vCPUs (AMD EPYC, Intel Xeon).", "RPBE, BEEF-vdW and r²SCAN+rVV10 single points on a slab in VASP, 4 runs (48 to 49 atoms): 2,260 to 4,418 s each on 16 vCPUs (AMD EPYC, Intel Xeon).", "rev-vdW-DF2 test for spin in VASP (48 atoms): 1,117 s on 16 vCPUs (AMD EPYC).", "rev-vdW-DF2 test for spin, force constants of a guest, and single point without it in VASP, 3 runs (49 atoms): 2,710 to 12,757 s each on 16 vCPUs (AMD EPYC).", "rev-vdW-DF2 search for a saddle in VASP, with the learned potential PET-MAD choosing the steps, 3 runs (49 atoms): 1,446 to 1,983 s each on 16 vCPUs (AMD EPYC, Intel Xeon).", "rev-vdW-DF2 relaxations from a saddle's two sides in VASP, with the learned potential PET-MAD choosing the steps (49 atoms): 3,087 s on 16 vCPUs (AMD EPYC)."]}